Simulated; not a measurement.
{"formula": "NiRhAs4", "space_group": "P2_1/c", "property": "Bader charges", "method": {"name": "r²SCAN, with Bader's analysis of the density", "program": "our DFT code", "known_error": "In our tests on over 100 crystals, our DFT code's and VASP's mean charges of an element differed by 0.01 e in the median, and by about 0.3 e at most, in perchlorates, where our DFT code's match a calculation with all the electrons."}, "notes": ["Sites are numbered by element in the order of the structure's list, and are given only where an element's atoms differ by 0.05 e or more.", "A Bader charge is not an oxidation state: in a salt it's usually smaller, and in an alloy it also counts how the atoms share the space.", "Our own script averages the atoms' charges, and gives any maximum of the density on a bond between two like atoms of a non-metal or metalloid to those atoms.", "Electrons between the atoms, as in an electride, count as an atom's unless the density has a maximum there."], "values": {"mean_charges_e": {"Ni": 0.11, "Rh": -0.17, "As": 0.02}, "charges_of_unlike_sites_e": {"As1": -0.02, "As2": 0.05}, "mean_basin_volumes_Å3": {"Ni": 12.0, "Rh": 16.5, "As": 18.0}}, "structure": {"cell": {"a": 5.87, "b": 5.858, "c": 5.847, "beta": 90.6}, "sites": [["Ni", "2a", 0, 0, 0], ["Rh", "2d", 0.5, 0, 0.5], ["As", "4e", 0.116, 0.1214, 0.6232], ["As", "4e", 0.3752, 0.6162, 0.6136]], "relaxed_in": "r²SCAN", "starting_structure": "a calculated one from the Alexandria database"}, "ground_state": {"method": "r²SCAN", "program": "our DFT code", "energy_above_hull_meV_per_atom": 90, "magnetic_order": "none"}, "run_times": {"this_property": ["Our DFT code, r²SCAN single point with Bader charges (12 atoms, 420 k-points): 28 s on 16 vCPUs (Intel Xeon)."]}}